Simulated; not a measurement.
{"formula": "TiAgIn", "space_group": "Cmcm", "property": "plasma frequency and Fermi velocity", "method": {"name": "r²SCAN", "program": "The DFT code and BoltzTraP2 26.3.1", "known_error": "In our tests on 28 metals, its plasma frequencies missed the measured ones by 13% in the median and were mostly too high, most of all in the magnets Fe and FeSn, at 1.7 and 2.6 times the measured."}, "notes": ["BoltzTraP2 interpolated the bands from 1090 irreducible k-points. The sums over the Fermi surface are at 300 K, without spin–orbit coupling. The plasma frequency is Drude's, unscreened. All electrons are taken to have one mean free path λ, which isn't calculated. Correlations that make electrons heavier are left out.", "These are the figures of the magnetic order that is given, and can change much with that order.", "The remaining notes are on the crystal's structure and ground state.", "r²SCAN can give a metal moments that are too large, or that the real one lacks, and can choose the wrong order."], "caution": "The crystal's structure or ground state is in some doubt; see the notes after the results.", "values": {"plasma_frequency_eV": 2.89, "rms_fermi_velocity_1e5_m_per_s": 3.79, "resistivity_times_mean_free_path_1e-16_ohm_m2": 24.2, "lowest_plasma_frequency_eV": 2.18, "highest_plasma_frequency_eV": 3.49, "resistivity_times_mean_free_path_along_best_axis_1e-16_ohm_m2": 17.1, "resistivity_times_mean_free_path_along_worst_axis_1e-16_ohm_m2": 42.2}, "structure": {"cell": {"a": 3.049, "b": 15.444, "c": 4.77}, "sites": [["Ti", "4c", 0, 0.0512, 0.25], ["Ag", "4c", 0, 0.7183, 0.25], ["In", "4c", 0, 0.3855, 0.25]], "relaxed_in": "r²SCAN", "starting_structure": "a calculated one from the Alexandria database"}, "ground_state": {"method": "r²SCAN", "program": "dft", "energy_above_hull_meV_per_atom": 19, "magnetic_order": "antiferromagnetic", "kind_of_order_is_decided_in_this_method": false}, "notes_on_the_results": {"notes": ["The plasma frequency is 3.49 eV along c, 2.85 along a and 2.18 along b, with a root mean square of 2.89. On their own k-mesh, these sums have 0.42 states per eV and atom at the Fermi level.", "The resistivity times λ is 17.1 × 10⁻¹⁶ Ω m² along c, 24.0 along a and 42.2 along b, with a harmonic mean of 24.2.", "The remaining notes are on the crystal's structure and ground state.", "The magnetic order is undecided, since the lowest states are too close to rank with confidence."]}, "run_times": {"this_property": ["r²SCAN single point with band energies, 8 runs (12 atoms, 486 k-points, spin-polarised): from 21 s (bands at 176 k-points) to 69 s (bands at 320 k-points) on 16 vCPUs (AMD EPYC), summing to 6.0 min.", "BoltzTraP2, band interpolation and Boltzmann transport, 4 runs (12 atoms): from 4 s (12 bands, 72 irreducible k-points) to 10 s (14 bands, 1,090 irreducible k-points) on 4 vCPUs (AMD EPYC), summing to 23 s.", "Together these used 97 vCPU-minutes."]}}